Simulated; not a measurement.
{"formula": "Pt5AgSi", "space_group": "P4/mmm", "property": "optical response and colour of a metal", "method": {"name": "r²SCAN", "program": "dft", "known_error": "In our tests on 21 metals, its reflectance near 633 nm missed the measured one by 4 percentage points in the median, but by 19 to 28 in copper, TiN and AuAl₂, and in an earlier test by 38 in VN."}, "notes": ["The spectrum is that of independent particles, without local fields or spin–orbit coupling. The free electrons' damping isn't calculated, but taken as 0.1 eV. The transitions between bands are smeared by 0.1 eV, and their lifetimes, which would smooth peaks and dips, are left out.", "A reflectance is a flat surface's at normal incidence, and the colour is that of its mirror reflection in daylight. They and ε are means over polarisations. The film is free-standing and has that mean ε, and the sunlight is AM1.5G. The sphere is far smaller than the wavelength, and a value for a range is a mean over photon energy.", "The lowest plasmon is taken as the first energy at which ε₁ rises through zero with an ε₂ under 2, or under 5 if that zero is sharp. The strongest peak of energy loss can lie far higher. Over 8 eV ε₁ often grazes zero, so the plasmon can be many eV wide, and another zero could have counted. Its energy hasn't been tested against measurement."], "structure": {"cell": {"a": 3.925, "c": 7.103}, "sites": [["Pt", "1a", 0, 0, 0], ["Pt", "4i", 0, 0.5, 0.2958], ["Ag", "1c", 0.5, 0.5, 0], ["Si", "1b", 0, 0, 0.5]], "relaxed_in": "r²SCAN", "starting_structure": "a calculated one from the Materials Project"}, "values": {"unscreened_plasma_energy_of_free_electrons_eV": 6.03, "least_unscreened_plasma_energy_over_polarisations_eV": 5.86, "polarisation_of_plasmon_and_onset": "none, as they are those of the mean ε", "lowest_plasmon_eV": 23.12, "interband_onset_eV": null, "reflectance_percent": {"450 nm": 59, "550 nm": 64, "633 nm": 64, "650 nm": 64}, "permittivity_at_633_nm": {"ε1": -9.5, "ε2": 23}, "interband_ε2": {"0.5 eV": 91, "0.75 eV": 48, "1 eV": 33, "1.25 eV": 24, "1.5 eV": 24, "2 eV": 21, "3 eV": 11, "5 eV": 6.3}, "plasmonic_quality_−ε1/ε2_at_633_nm": 0.42, "colour_CIELAB": {"L*": 84, "a*": -2, "b*": 5, "C*": 5}, "sunlight_absorbed_by_an_opaque_piece_percent": 31, "daylight_through_a_10_nm_film_percent": 22, "width_of_hyperbolic_range_eV": 0.0, "absorption_of_a_small_sphere_in_water_um2_per_um3": {"400 to 700 nm": 17, "700 to 1350 nm": 4.4}, "mean_interband_ε2_from_800_to_2500_nm": 39}, "ground_state": {"method": "r²SCAN", "program": "dft", "energy_above_hull_meV_per_atom": 52, "magnetic_order": "none"}, "notes_on_the_results": {"notes": ["The DFT code found the electrons' ground state again for the spectrum, with its own PAW datasets, at the structure that an earlier build had relaxed. The spectrum's ε₁ includes, at each photon energy, the part from the empty bands above those that are summed, and from the atoms' cores where their datasets allow that.", "The free electrons' plasma energy is 6.03 eV (6.1 across c and 5.9 along c). The mean ε₁ first rises through zero at 5.82 eV, but with an ε₂ of 4.9 that is too damped to count as a plasmon. With such a loss a zero counts only if its width is under a fifth of its energy, and this one's width is 4.55 eV. The lowest zero that is sharp, or has little loss, is the plasmon at 23.12 eV.", "The mean ε₂ of the transitions between bands is already over 1 at 0.3 eV, the lowest energy that is looked at, so no onset is given. A clear window, in which it stays under 1 just above the plasmon, is looked for only where the plasmon lies under 5 eV.", "At 633 nm, depending on the polarisation, it reflects 66% across c and 60% along c, a contrast of 7 points by the unrounded values.", "The absorption of a small sphere of it in water has no strong, clear peak between 0.5 and 5 eV, but rises to 72 μm² per μm³ by 5 eV. The sphere's plasmon needs ε₁ near −3.5 and a small ε₂.", "From 6.77 eV to 7.35 eV, ε₁ is negative for one polarisation and positive for another. But to count as hyperbolic it has to be larger in size than ε₂ in both, and no such range is 0.05 eV wide. Within that stretch it comes nearest at 7.16 eV, where ε is −0.20 + 4.6i across c and 1.1 + 4.6i along c."]}, "run_times": {"this_property": ["r²SCAN single point with independent-particle optics (7 atoms, 512 k-points, 60 empty bands, k·p interpolation between the k-points): 2.1 min on 16 vCPUs (Intel Xeon)."]}}